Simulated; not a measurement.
{"formula": "NaMnF3", "space_group": "Pnma", "property": "the elastic constants, and the bulk, shear and Young's moduli", "method": {"name": "small strains, starting from the crystal as relaxed in LDA", "program": "our DFT code", "run_in": "LDA", "as_run": ["Our DFT code strained the relaxed crystal, in LDA."], "in_general": "The cell is strained slightly along each independent direction, its atoms are relaxed, and the elastic constants are read from the stresses, in the ground state's own method and magnetic order. The moduli are Hill's means for a dense polycrystal at 0 K. They say how a perfect crystal gives at first, and nothing of when it yields or breaks. Our DFT code, VASP or ABINIT gives the forces and stresses, and our own scripts fit the constants to them. Outside our DFT code they also relax the atoms, and they correct VASP's stress for its cutoff."}, "notes": ["Our DFT code strained the relaxed crystal, in LDA."], "values": {"bulk_modulus_in_GPa": 76, "shear_modulus_in_GPa": 28, "Young's_modulus_in_GPa": 74}, "structure": {"cell": {"a": 5.628, "b": 7.759, "c": 5.371}, "sites": [["Na", "4c", 0.0626, 0.25, 0.5194], ["Mn", "4a", 0, 0, 0], ["F", "4c", 0.4452, 0.25, 0.3768], ["F", "8d", 0.197, 0.5649, 0.308]], "relaxed_in": "LDA", "starting_structure": "a measured one from the Crystallography Open Database"}, "notes_on_the_results": {"notes": ["Elastic constants in GPa (atoms relaxed under strains of about 1%, x along a and y in the plane of a and b): C₁₁ = 137, C₁₂ = 54.3, C₁₃ = 65.9, C₂₂ = 114, C₂₃ = 48.7, C₃₃ = 103, C₄₄ = 20.3, C₅₅ = 31.0, C₆₆ = 27.8.", "A polycrystal, by Hill's mean: bulk modulus 75.9 GPa, shear modulus 27.6 GPa, Young's modulus 73.8 GPa, Poisson's ratio 0.34."]}, "run_times": {"this_calculation": ["Our DFT code, LDA relaxation in a fixed cell for the elastic constants, 7 runs (20 atoms, 90 k-points, spin-polarised): from 6 s (1 step) to 23 s (3 steps) on 16 vCPUs (AMD EPYC), summing to 1.8 min."]}}